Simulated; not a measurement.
{"formula": "Lu5Zr3Ni16As12", "space_group": "P-62m", "property": "Bader charges", "method": {"name": "r²SCAN, with Bader's analysis of the density", "program": "our DFT code", "known_error": "In our tests on over 100 crystals, our DFT code's and VASP's mean charges of an element differed by 0.01 e in the median, and by about 0.3 e at most, in perchlorates, where our DFT code's match a calculation with all the electrons."}, "notes": ["Sites are numbered by element in the order of the structure's list, and are given only where an element's atoms differ by 0.05 e or more.", "A Bader charge is not an oxidation state: in a salt it's usually smaller, and in an alloy it also counts how the atoms share the space.", "Our own script averages the atoms' charges, and gives any maximum of the density on a bond between two like atoms of a non-metal or metalloid to those atoms.", "Electrons between the atoms, as in an electride, count as an atom's unless the density has a maximum there."], "values": {"mean_charges_e": {"Lu": 1.72, "Zr": 1.63, "Ni": -0.18, "As": -0.89}, "charges_of_unlike_sites_e": {"Ni1": -0.61, "Ni2": -0.19, "Ni3": -0.13, "Ni4": -0.15, "As1": -0.88, "As2": -0.79, "As3": -0.94}, "mean_basin_volumes_Å3": {"Lu": 14.2, "Zr": 13.0, "Ni": 12.7, "As": 18.3}}, "structure": {"cell": {"a": 12.63, "c": 3.863}, "sites": [["Lu", "2c", "1/3", "2/3", 0], ["Lu", "3g", 0.1825, 0, 0.5], ["Zr", "3f", 0.5632, 0, 0], ["Ni", "1a", 0, 0, 0], ["Ni", "3g", 0.7242, 0, 0.5], ["Ni", "6j", 0.1832, 0.8077, 0], ["Ni", "6k", 0.1218, 0.4841, 0.5], ["As", "3f", 0.3536, 0, 0], ["As", "3f", 0.8228, 0, 0], ["As", "6k", 0.1738, 0.6935, 0.5]], "relaxed_in": "r²SCAN", "starting_structure": "a calculated one from the Materials Project"}, "ground_state": {"method": "r²SCAN", "program": "our DFT code", "energy_above_hull_meV_per_atom": 0, "magnetic_order": "none"}, "run_times": {"this_property": ["Our DFT code, r²SCAN single point with Bader charges (36 atoms, 208 k-points): 3.5 min on 16 vCPUs (Intel Xeon)."]}}